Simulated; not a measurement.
{"formula": "Na2LiRuF6", "space_group": "P2_1/c", "property": "band gap", "method": {"name": "HSE06, without phonons or spin–orbit coupling", "program": "dft", "known_error": "In our one test on a magnet of a 4d or 5d metal HSE06's gap was about 2 eV wider than the measured one, and in 44 magnetic insulators of 3d metals it missed by 0.7 eV on average."}, "notes": ["The least direct gap is taken within one spin.", "Excitations within a partly filled d shell can absorb light far below this gap.", "An atomic sphere holds only a third to three quarters of a 4d or 5d ion's spin.", "Coordinates of k are in the reciprocal axes of the conventional cell.", "The remaining notes are on the crystal's structure and ground state.", "r²SCAN can choose the wrong magnetic order, or give one to a crystal that really has none."], "caution": "The crystal's structure or ground state is in some doubt; see the notes after the results.", "values": {"band_gap_eV": 2.74, "gap_type": "indirect, but nearly direct", "valence_top_at": "zone-boundary point k = (0.5, 0.5, −0.5)", "conduction_bottom_at": "zone-boundary point k = (0.5, 0, 0)", "least_direct_gap_eV": 2.76, "least_direct_gap_at": "zone-boundary point k = (0.5, 0.5, −0.5)", "sizes_of_the_largest_moments_within_atomic_spheres_μB": {"Ru": 0.65}}, "structure": {"cell": {"a": 5.332, "b": 5.556, "c": 9.227, "beta": 123.93}, "sites": [["Na", "4e", 0.2201, 0.0654, 0.7443], ["Li", "2a", 0, 0, 0], ["Ru", "2d", 0.5, 0, 0.5], ["F", "4e", 0.1378, 0.204, 0.4439], ["F", "4e", 0.2509, 0.7057, 0.4424], ["F", "4e", 0.3628, 0.0368, 0.2523]], "relaxed_in": "r²SCAN", "starting_structure": "a calculated one from the Open Quantum Materials Database"}, "ground_state": {"method": "r²SCAN", "program": "dft", "energy_above_hull_meV_per_atom": 22, "band_gap_eV": 0.87, "magnetic_order": "ferromagnetic", "kind_of_order_is_decided_in_this_method": false}, "notes_on_the_results": {"notes": ["Both edges belong to the minority spin.", "The remaining notes are on the crystal's structure and ground state.", "The magnetic order is undecided, since the lowest states are too close to rank with confidence.", "The gap depends on the order: in r²SCAN and on the same k-points, another state, with opposed spins and no net moment, has a gap that is 0.06 eV wider.", "The ground state leaves out spin–orbit coupling, which is strong on Ru, and can change or remove the moments, and with them the order and any gap."]}, "run_times": {"this_property": ["HSE06 single point with band energies (20 atoms, 36 k-points, bands at 8 k-points, spin-polarised): 55 s on 16 vCPUs (AMD EPYC)."]}}